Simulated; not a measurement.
{"material": "amorphous Al₂O₃ on InGaSb₂", "family": "amorphous insulators on silicon, germanium and other cubic channels", "design": {"channel": "InGaSb2", "host": "Al", "guest": "Al", "share": 0.2, "nitrogen": 0}, "what": "one periodic stack of amorphous Al₂O₃ and InGaSb₂(001), with two interfaces", "formula": "Al80Ga24In24O132Sb40", "method": "A stack is periodic, with two abrupt interfaces on InGaSb₂(001), and has no native oxide, interlayer, hydrogen or fixed charge. Both of the channel's faces end in Ga and In. The insulator has just enough extra anions to take the electrons of the faces' cut bonds. The channel is an unstrained, ordered cell of eight atoms, and not a random alloy. The insulator was melted and quenched between the faces by the learned potential PET-MAD, with every mass set to 25 u, under restraints that keep the channel whole, its back bonds free of anions, the anions apart and the film unpolarised. Then r²SCAN relaxed it for up to about eight steps at one k-point, with the channel's inner planes held, and lined up the two sides by the potentials at their atoms. The insulator's edges are medians over 6 cells of the glass alone, which PET-MAD quenched and r²SCAN relaxed. They are from PBE0 with 1/ε∞ of exact exchange, in one snapshot of PET-MAD's zero-point and 300 K vibrations. The channel's edges are HSE06's at r²SCAN's lattice, with the valence edge raised as spin–orbit coupling raises r²SCAN's. The code is our DFT code, but for the channel's lattice and spin–orbit shift and the glass's ε∞, which are VASP's.", "check_against_measurements": {"summary": "This method failed its check, against internal photoemission from one group on 12 channels and photoemission from seven groups on silicon. Between channels, a change in the insulator's conduction edge over the channel's valence edge was 0.68 eV off (root mean square), where 0.5 was allowed and predicting no change gives 0.70. A change of insulator was 0.69 eV off for electrons, against 0.64, and 0.87 for holes, against 0.92. Without silica, both were about twice as far off as predicting no change. Against internal photoemission, the conduction edges of insulators other than silica lay 0.5 eV too low on silicon, on average, and 0.5 eV too high on germanium. Barriers for holes were 0.7 eV too high on average, and Al₂O₃'s and HfO₂'s on silicon 0.9 to 2.3 eV too high. Nine of the alloy channels weren't compared, SiGe among them. The channel's gap, which the barrier for electrons subtracts, is unchecked, as are the density, the permittivity and the bonds.", "properties": {}}, "caveats": ["The potential feels no long-range field, and it sets where the ions near the interface end up, and so the interface's dipole. Melting eight pairs again in r²SCAN moved their mean barriers by up to 0.7 eV, and the standard errors leave that out.", "A stack has a gap if r²SCAN gives it over 0.3 eV at its one k-point. The others are averaged in, and the mean is unsound if they are the majority.", "By our own rule, a cell is partly crystallised if its cations' strongest Bragg peak is over half a perfect crystal's. Glassy ones have 0.15 to 0.4 of it, and some lie between.", "The hybrid's gaps of these glasses can miss those of real films by about 2 eV either way. Silica's is 9.9 eV against a measured 8.9 (Afanas'ev and Stesmans, 2000)."], "caution": "Some of these results are doubtful; see the notes after them.", "this_stack": {"electron_barrier_ev": 2.925, "hole_barrier_ev": 4.205, "r2scan_gap_at_one_k_point_ev": 1.102}, "mean_of_all_stacks": {"electron_barrier_ev": 3.011, "hole_barrier_ev": 4.119, "percent_with_a_gap": 90.0}, "partly_crystallised": false, "strongest_bragg_peak_of_the_cations": 0.184, "mean_atom_of_the_channel_faces": {"bonds_to_insulator_anions": 2.25, "bonds_to_insulator_cations": 0.438, "bonds_along_the_face": 0.0, "share_with_under_four_bonds": 0.0}, "largest_force_left_ev_angstrom": 0.038, "quench_ps": 13.8, "structure_from_learned_potential": {"lattice_angstrom": [[12.697, 0.0, 0.0], [0.0, 12.697, 0.0], [0.0, 0.0, 32.56]], "sites_fractional": [["Ga", 0.0155, 0.06, 0.4816], ["In", 0.2521, 0.2417, 0.4786], ["Ga", 0.0287, 0.5141, 0.4929], ["In", 0.265, 0.7999, 0.481], ["Ga", 0.5233, 0.9625, 0.4768], ["In", 0.731, 0.26, 0.4986], ["Ga", 0.5112, 0.6172, 0.5107], ["In", 0.7326, 0.7083, 0.4842], ["Sb", 0.1226, 0.3842, 0.4388], ["Sb", 0.4034, 0.1193, 0.4372], ["Sb", 0.1004, 0.893, 0.438], ["Sb", 0.3904, 0.6427, 0.4439], ["Sb", 0.5907, 0.3783, 0.4453], ["Sb", 0.8765, 0.161, 0.4389], ["Sb", 0.6445, 0.8596, 0.4282], ["Sb", 0.89, 0.6069, 0.4397], ["Ga", 0.0054, 0.2602, 0.3883], ["In", 0.253, 0.0037, 0.391], ["Ga", 0.9966, 0.7484, 0.3918], ["In", 0.2598, 0.5084, 0.3916], ["Ga", 0.508, 0.2535, 0.39], ["In", 0.7647, 0.0156, 0.3889], ["Ga", 0.5015, 0.7517, 0.3879], ["In", 0.7388, 0.484, 0.3939], ["Sb", 0.1164, 0.125, 0.3412], ["Sb", 0.3836, 0.375, 0.3412], ["Sb", 0.1164, 0.625, 0.3412], ["Sb", 0.3836, 0.875, 0.3412], ["Sb", 0.6164, 0.125, 0.3412], ["Sb", 0.8836, 0.375, 0.3412], ["Sb", 0.6164, 0.625, 0.3412], ["Sb", 0.8836, 0.875, 0.3412], ["Ga", 0.0, 0.0, 0.2925], ["In", 0.25, 0.25, 0.2925], ["Ga", 0.0, 0.5, 0.2925], ["In", 0.25, 0.75, 0.2925], ["Ga", 0.5, 0.0, 0.2925], ["In", 0.75, 0.25, 0.2925], ["Ga", 0.5, 0.5, 0.2925], ["In", 0.75, 0.75, 0.2925], ["Sb", 0.1164, 0.375, 0.2437], ["Sb", 0.3836, 0.125, 0.2437], ["Sb", 0.1164, 0.875, 0.2437], ["Sb", 0.3836, 0.625, 0.2437], ["Sb", 0.6164, 0.375, 0.2437], ["Sb", 0.8836, 0.125, 0.2437], ["Sb", 0.6164, 0.875, 0.2437], ["Sb", 0.8836, 0.625, 0.2437], ["Ga", 0.0, 0.25, 0.195], ["In", 0.25, 0.0, 0.195], ["Ga", 0.0, 0.75, 0.195], ["In", 0.25, 0.5, 0.195], ["Ga", 0.5, 0.25, 0.195], ["In", 0.75, 0.0, 0.195], ["Ga", 0.5, 0.75, 0.195], ["In", 0.75, 0.5, 0.195], ["Sb", 0.1164, 0.125, 0.1462], ["Sb", 0.3836, 0.375, 0.1462], ["Sb", 0.1164, 0.625, 0.1462], ["Sb", 0.3836, 0.875, 0.1462], ["Sb", 0.6164, 0.125, 0.1462], ["Sb", 0.8836, 0.375, 0.1462], ["Sb", 0.6164, 0.625, 0.1462], ["Sb", 0.8836, 0.875, 0.1462], ["Ga", 0.0037, 0.9964, 0.0943], ["In", 0.2362, 0.2635, 0.0988], ["Ga", 0.9918, 0.509, 0.0994], ["In", 0.2464, 0.7534, 0.0934], ["Ga", 0.4961, 0.001, 0.1003], ["In", 0.7524, 0.2504, 0.0977], ["Ga", 0.4978, 0.4992, 0.0988], ["In", 0.7441, 0.7558, 0.0966], ["Sb", 0.1127, 0.3994, 0.0501], ["Sb", 0.3823, 0.1367, 0.0582], ["Sb", 0.1105, 0.8686, 0.0376], ["Sb", 0.386, 0.6173, 0.0478], ["Sb", 0.6177, 0.3807, 0.0511], ["Sb", 0.891, 0.1329, 0.0494], ["Sb", 0.596, 0.8691, 0.0497], ["Sb", 0.8776, 0.6284, 0.0485], ["Ga", 0.9721, 0.3006, 0.005], ["In", 0.2769, 0.0022, 0.0066], ["Ga", 0.9717, 0.7326, 0.9871], ["In", 0.2597, 0.4928, 0.9935], ["Ga", 0.5229, 0.2301, 0.01], ["In", 0.7148, 0.0272, 0.0166], ["Ga", 0.5186, 0.718, 0.9964], ["In", 0.7338, 0.5151, 0.9993], ["O", 0.6926, 0.1069, 0.8086], ["Al", 0.3929, 0.1971, 0.5573], ["Al", 0.188, 0.2419, 0.9508], ["O", 0.4005, 0.9088, 0.4962], ["Al", 0.0204, 0.4955, 0.751], ["Al", 0.8713, 0.1052, 0.569], ["Al", 0.3716, 0.6122, 0.9293], ["Al", 0.4022, 0.3569, 0.9389], ["O", 0.9357, 0.7837, 0.7935], ["O", 0.179, 0.2787, 0.8989], ["O", 0.296, 0.7694, 0.7058], ["O", 0.6381, 0.3488, 0.8153], ["O", 0.6096, 0.6514, 0.8767], ["Al", 0.3579, 0.9003, 0.802], ["O", 0.688, 0.6755, 0.674], ["Al", 0.4908, 0.0945, 0.9429], ["O", 0.7819, 0.0207, 0.9596], ["O", 0.1137, 0.5307, 0.6452], ["O", 0.6678, 0.8803, 0.8284], ["O", 0.2854, 0.8969, 0.9012], ["O", 0.8518, 0.7572, 0.6278], ["O", 0.9612, 0.6196, 0.8634], ["O", 0.3098, 0.086, 0.5487], ["O", 0.6335, 0.9484, 0.7489], ["Al", 0.4607, 0.3043, 0.6363], ["O", 0.5618, 0.4656, 0.8786], ["O", 0.9174, 0.715, 0.7084], ["O", 0.5962, 0.0595, 0.91], ["O", 0.3924, 0.0987, 0.8997], ["O", 0.2818, 0.3357, 0.9679], ["O", 0.2208, 0.4719, 0.5857], ["Al", 0.7816, 0.8799, 0.6222], ["O", 0.7809, 0.4709, 0.8632], ["Al", 0.4322, 0.1126, 0.8479], ["O", 0.2405, 0.3693, 0.8247], ["O", 0.13, 0.1353, 0.5042], ["Al", 0.5152, 0.9975, 0.7688], ["Al", 0.706, 0.0011, 0.703], ["Al", 0.1793, 0.2893, 0.776], ["Al", 0.251, 0.9813, 0.6602], ["O", 0.1573, 0.2141, 0.5883], ["Al", 0.3186, 0.4721, 0.7905], ["O", 0.6478, 0.5621, 0.5023], ["O", 0.2242, 0.108, 0.958], ["O", 0.7275, 0.8456, 0.9117], ["Al", 0.6834, 0.4075, 0.747], ["Al", 0.8934, 0.6678, 0.8204], ["O", 0.5788, 0.7457, 0.5211], ["O", 0.5354, 0.6676, 0.8059], ["O", 0.7571, 0.882, 0.6766], ["Al", 0.6109, 0.084, 0.5581], ["O", 0.7996, 0.0397, 0.7382], ["O", 0.0073, 0.4439, 0.5428], ["Al", 0.0313, 0.6193, 0.6743], ["Al", 0.6419, 0.9326, 0.8817], ["Al", 0.0511, 0.3673, 0.906], ["Al", 0.5142, 0.523, 0.5992], ["O", 0.5195, 0.1746, 0.543], ["O", 0.3338, 0.312, 0.5353], ["Al", 0.2725, 0.0355, 0.9143], ["Al", 0.8425, 0.9164, 0.9326], ["O", 0.1195, 0.4903, 0.8905], ["O", 0.4246, 0.736, 0.9498], ["Al", 0.4153, 0.8633, 0.9233], ["O", 0.0496, 0.0097, 0.7674], ["O", 0.3953, 0.3374, 0.8852], ["Al", 0.1218, 0.6221, 0.9122], ["O", 0.8373, 0.2484, 0.8397], ["Al", 0.53, 0.2024, 0.7179], ["O", 0.0983, 0.0079, 0.5785], ["O", 0.933, 0.2348, 0.5548], ["O", 0.1768, 0.9523, 0.7051], ["O", 0.4156, 0.4923, 0.9515], ["Al", 0.8737, 0.6277, 0.6072], ["O", 0.6055, 0.9688, 0.5282], ["O", 0.7015, 0.4478, 0.9422], ["O", 0.0093, 0.823, 0.5515], ["Al", 0.6486, 0.5458, 0.6879], ["O", 0.7812, 0.5898, 0.5727], ["O", 0.8666, 0.0024, 0.8052], ["O", 0.5829, 0.0469, 0.611], ["Al", 0.3463, 0.6287, 0.7013], ["O", 0.851, 0.7998, 0.9671], ["O", 0.1674, 0.733, 0.5824], ["O", 0.9396, 0.1435, 0.6198], ["O", 0.6002, 0.2673, 0.6324], ["Al", 0.7244, 0.1072, 0.9231], ["Al", 0.6698, 0.3876, 0.6199], ["O", 0.7467, 0.4493, 0.6978], ["O", 0.2435, 0.9674, 0.8148], ["O", 0.3097, 0.169, 0.8341], ["Al", 0.2805, 0.2851, 0.8631], ["O", 0.9569, 0.4168, 0.7149], ["Al", 0.4996, 0.6155, 0.7578], ["O", 0.4712, 0.2422, 0.956], ["O", 0.5147, 0.2199, 0.8381], ["O", 0.9821, 0.0945, 0.7039], ["O", 0.9385, 0.2093, 0.7728], ["Al", 0.5951, 0.7433, 0.6381], ["O", 0.5865, 0.4754, 0.6486], ["O", 0.4573, 0.994, 0.8194], ["O", 0.1617, 0.0565, 0.8811], ["O", 0.4307, 0.9186, 0.5848], ["O", 0.3063, 0.7856, 0.8243], ["O", 0.7367, 0.1464, 0.5561], ["Al", 0.3198, 0.36, 0.7025], ["Al", 0.893, 0.3095, 0.7402], ["O", 0.0208, 0.3544, 0.852], ["O", 0.5282, 0.653, 0.6109], ["O", 0.6223, 0.2826, 0.7427], ["Al", 0.0287, 0.0036, 0.879], ["O", 0.1017, 0.6334, 0.5065], ["O", 0.2428, 0.3399, 0.6575], ["O", 0.4341, 0.5365, 0.5489], ["O", 0.8458, 0.3609, 0.9933], ["Al", 0.8847, 0.5386, 0.8929], ["O", 0.1786, 0.1916, 0.7377], ["O", 0.8066, 0.3833, 0.6174], ["Al", 0.2426, 0.2184, 0.6323], ["O", 0.5839, 0.1078, 0.9894], ["Al", 0.504, 0.5767, 0.8501], ["O", 0.9645, 0.1136, 0.858], ["O", 0.3642, 0.5789, 0.7567], ["Al", 0.5103, 0.3624, 0.8482], ["Al", 0.8887, 0.1445, 0.6696], ["O", 0.9058, 0.557, 0.6538], ["O", 0.5974, 0.5226, 0.7392], ["O", 0.9223, 0.4217, 0.9197], ["O", 0.7879, 0.6163, 0.9182], ["Al", 0.9954, 0.7014, 0.7528], ["O", 0.2326, 0.8847, 0.5357], ["Al", 0.8065, 0.354, 0.9409], ["O", 0.4172, 0.4179, 0.6093], ["O", 0.7631, 0.2343, 0.9249], ["Al", 0.0231, 0.2368, 0.5973], ["Al", 0.1943, 0.0917, 0.8285], ["O", 0.3769, 0.2113, 0.612], ["O", 0.4376, 0.2822, 0.6902], ["O", 0.3857, 0.9644, 0.6712], ["O", 0.9994, 0.6105, 0.5855], ["O", 0.1062, 0.7428, 0.6689], ["Al", 0.0641, 0.6941, 0.5512], ["Al", 0.6452, 0.1373, 0.6433], ["O", 0.1775, 0.7157, 0.8764], ["O", 0.2171, 0.5567, 0.8161], ["Al", 0.8091, 0.7483, 0.6808], ["Al", 0.2125, 0.7393, 0.6324], ["Al", 0.3528, 0.9486, 0.5443], ["Al", 0.3405, 0.4345, 0.5617], ["O", 0.4026, 0.9757, 0.9594], ["Al", 0.7421, 0.7307, 0.9417], ["O", 0.6606, 0.8322, 0.6016], ["O", 0.4224, 0.8989, 0.753], ["O", 0.5042, 0.1347, 0.7633], ["O", 0.9696, 0.9433, 0.9192], ["O", 0.8417, 0.9662, 0.5889], ["Al", 0.713, 0.5012, 0.5432], ["O", 0.7654, 0.0829, 0.6583], ["Al", 0.1643, 0.8152, 0.7112], ["Al", 0.1698, 0.1009, 0.5542], ["Al", 0.1402, 0.878, 0.5764], ["O", 0.3824, 0.6181, 0.8747], ["Al", 0.1233, 0.4508, 0.8347], ["Al", 0.6782, 0.5313, 0.8964], ["O", 0.8544, 0.27, 0.6894], ["O", 0.9508, 0.5859, 0.7814], ["Al", 0.6491, 0.7335, 0.8328], ["O", 0.0563, 0.2889, 0.9567], ["O", 0.0879, 0.4047, 0.7805], ["O", 0.1186, 0.1999, 0.8138], ["Al", 0.9843, 0.2325, 0.8282], ["Al", 0.7326, 0.9774, 0.7885], ["O", 0.6161, 0.4423, 0.5746], ["O", 0.8045, 0.3825, 0.7734], ["O", 0.072, 0.8969, 0.8451], ["Al", 0.2506, 0.4976, 0.6417], ["O", 0.7696, 0.0275, 0.8811], ["Al", 0.0744, 0.4851, 0.5933], ["O", 0.4439, 0.4649, 0.8171], ["Al", 0.2736, 0.6598, 0.8435], ["Al", 0.7734, 0.3661, 0.8279], ["O", 0.221, 0.8806, 0.6252], ["O", 0.2988, 0.6377, 0.6459], ["Al", 0.8695, 0.4176, 0.6686], ["Al", 0.8976, 0.3701, 0.5668], ["O", 0.4763, 0.6922, 0.7117], ["Al", 0.483, 0.9516, 0.6309], ["O", 0.7605, 0.6725, 0.8173], ["O", 0.3363, 0.4908, 0.687], ["Al", 0.4246, 0.8352, 0.7028], ["O", 0.5893, 0.0982, 0.6903], ["Al", 0.0295, 0.887, 0.7931], ["Al", 0.6069, 0.2133, 0.7957], ["Al", 0.925, 0.0717, 0.7576], ["O", 0.2063, 0.1099, 0.66], ["O", 0.5179, 0.8729, 0.8904], ["O", 0.5302, 0.847, 0.6638], ["O", 0.7814, 0.8259, 0.5299], ["O", 0.0799, 0.5993, 0.7248], ["O", 0.2916, 0.3654, 0.754], ["O", 0.0258, 0.6512, 0.948], ["Al", 0.2041, 0.8529, 0.8577], ["O", 0.7939, 0.3922, 0.5311], ["O", 0.0021, 0.3686, 0.6118], ["Al", 0.6463, 0.8428, 0.5474], ["O", 0.6477, 0.6744, 0.9763], ["Al", 0.8951, 0.8982, 0.5446], ["Al", 0.1173, 0.0776, 0.7199], ["O", 0.9227, 0.0252, 0.5248], ["O", 0.2384, 0.6034, 0.9446], ["Al", 0.8237, 0.1054, 0.8417], ["O", 0.1016, 0.7974, 0.7579]]}, "structure_after_r2scan": {"lattice_angstrom": [[12.697, 0.0, 0.0], [0.0, 12.697, 0.0], [0.0, 0.0, 32.56]], "sites_fractional": [["Ga", 0.0134, 0.0539, 0.4811], ["In", 0.2503, 0.2355, 0.4781], ["Ga", 0.0261, 0.5066, 0.4924], ["In", 0.2624, 0.7974, 0.4798], ["Ga", 0.5214, 0.9582, 0.4762], ["In", 0.7303, 0.2514, 0.4981], ["Ga", 0.5103, 0.6119, 0.5099], ["In", 0.7313, 0.7022, 0.4839], ["Sb", 0.1228, 0.3794, 0.4388], ["Sb", 0.4037, 0.1169, 0.4371], ["Sb", 0.0979, 0.8886, 0.4372], ["Sb", 0.3893, 0.6421, 0.4436], ["Sb", 0.5889, 0.3714, 0.4457], ["Sb", 0.8762, 0.1579, 0.4384], ["Sb", 0.644, 0.8546, 0.4281], ["Sb", 0.8893, 0.6033, 0.4398], ["Ga", 0.0047, 0.2591, 0.388], ["In", 0.2512, 0.0015, 0.3911], ["Ga", 0.9937, 0.7451, 0.3911], ["In", 0.2591, 0.5072, 0.392], ["Ga", 0.5066, 0.2517, 0.389], ["In", 0.7623, 0.0127, 0.3893], ["Ga", 0.5, 0.7505, 0.3873], ["In", 0.7371, 0.4815, 0.3944], ["Sb", 0.1164, 0.125, 0.3412], ["Sb", 0.3836, 0.375, 0.3412], ["Sb", 0.1164, 0.625, 0.3412], ["Sb", 0.3836, 0.875, 0.3412], ["Sb", 0.6164, 0.125, 0.3412], ["Sb", 0.8836, 0.375, 0.3412], ["Sb", 0.6164, 0.625, 0.3412], ["Sb", 0.8836, 0.875, 0.3412], ["Ga", 0.0, 0.0, 0.2925], ["In", 0.25, 0.25, 0.2925], ["Ga", 0.0, 0.5, 0.2925], ["In", 0.25, 0.75, 0.2925], ["Ga", 0.5, 0.0, 0.2925], ["In", 0.75, 0.25, 0.2925], ["Ga", 0.5, 0.5, 0.2925], ["In", 0.75, 0.75, 0.2925], ["Sb", 0.1164, 0.375, 0.2437], ["Sb", 0.3836, 0.125, 0.2437], ["Sb", 0.1164, 0.875, 0.2437], ["Sb", 0.3836, 0.625, 0.2437], ["Sb", 0.6164, 0.375, 0.2437], ["Sb", 0.8836, 0.125, 0.2437], ["Sb", 0.6164, 0.875, 0.2437], ["Sb", 0.8836, 0.625, 0.2437], ["Ga", 0.0, 0.25, 0.195], ["In", 0.25, 0.0, 0.195], ["Ga", 0.0, 0.75, 0.195], ["In", 0.25, 0.5, 0.195], ["Ga", 0.5, 0.25, 0.195], ["In", 0.75, 0.0, 0.195], ["Ga", 0.5, 0.75, 0.195], ["In", 0.75, 0.5, 0.195], ["Sb", 0.1164, 0.125, 0.1462], ["Sb", 0.3836, 0.375, 0.1462], ["Sb", 0.1164, 0.625, 0.1462], ["Sb", 0.3836, 0.875, 0.1462], ["Sb", 0.6164, 0.125, 0.1462], ["Sb", 0.8836, 0.375, 0.1462], ["Sb", 0.6164, 0.625, 0.1462], ["Sb", 0.8836, 0.875, 0.1462], ["Ga", 0.005, 0.9949, 0.0944], ["In", 0.2382, 0.2614, 0.0988], ["Ga", 0.9932, 0.5078, 0.0987], ["In", 0.2472, 0.7517, 0.0931], ["Ga", 0.4983, 0.9977, 0.1002], ["In", 0.754, 0.2499, 0.0975], ["Ga", 0.4995, 0.4974, 0.099], ["In", 0.7476, 0.7518, 0.0961], ["Sb", 0.113, 0.3951, 0.0494], ["Sb", 0.3837, 0.133, 0.0578], ["Sb", 0.1113, 0.8656, 0.0367], ["Sb", 0.3881, 0.6146, 0.0477], ["Sb", 0.6161, 0.377, 0.05], ["Sb", 0.8915, 0.1296, 0.0486], ["Sb", 0.5977, 0.8648, 0.049], ["Sb", 0.8785, 0.624, 0.0468], ["Ga", 0.9719, 0.2955, 0.0043], ["In", 0.2773, 0.9989, 0.0066], ["Ga", 0.9742, 0.7299, 0.9857], ["In", 0.2637, 0.4865, 0.9945], ["Ga", 0.5233, 0.2244, 0.009], ["In", 0.7163, 0.0236, 0.0164], ["Ga", 0.5207, 0.7136, 0.9959], ["In", 0.7337, 0.5086, 0.9983], ["O", 0.6886, 0.1004, 0.8081], ["Al", 0.3929, 0.1912, 0.5553], ["Al", 0.1882, 0.2376, 0.9502], ["O", 0.3984, 0.9038, 0.495], ["Al", 0.0186, 0.4855, 0.7496], ["Al", 0.87, 0.0971, 0.5685], ["Al", 0.3743, 0.605, 0.9292], ["Al", 0.4029, 0.3509, 0.9382], ["O", 0.9378, 0.7737, 0.792], ["O", 0.1795, 0.2728, 0.8983], ["O", 0.2952, 0.7617, 0.7037], ["O", 0.6368, 0.3429, 0.8131], ["O", 0.6106, 0.6444, 0.8747], ["Al", 0.3555, 0.8931, 0.8013], ["O", 0.6875, 0.6666, 0.6732], ["Al", 0.4898, 0.0884, 0.9425], ["O", 0.7811, 0.0138, 0.9592], ["O", 0.113, 0.5219, 0.6441], ["O", 0.6641, 0.8742, 0.8278], ["O", 0.2842, 0.8908, 0.9016], ["O", 0.8499, 0.7484, 0.627], ["O", 0.9566, 0.6107, 0.8599], ["O", 0.3088, 0.0802, 0.5475], ["O", 0.6296, 0.9423, 0.7482], ["Al", 0.4601, 0.2988, 0.635], ["O", 0.5621, 0.459, 0.8769], ["O", 0.92, 0.7075, 0.7065], ["O", 0.5943, 0.0536, 0.909], ["O", 0.3909, 0.0923, 0.8992], ["O", 0.2824, 0.3312, 0.9672], ["O", 0.2194, 0.4647, 0.5841], ["Al", 0.7815, 0.8724, 0.622], ["O", 0.7796, 0.4641, 0.8613], ["Al", 0.4316, 0.1063, 0.8476], ["O", 0.2396, 0.3615, 0.8236], ["O", 0.1295, 0.128, 0.5029], ["Al", 0.5111, 0.9915, 0.7678], ["Al", 0.7032, 0.9922, 0.7024], ["Al", 0.1777, 0.2803, 0.7748], ["Al", 0.2498, 0.9749, 0.6591], ["O", 0.1556, 0.2078, 0.5864], ["Al", 0.3166, 0.4644, 0.7893], ["O", 0.6468, 0.5558, 0.5012], ["O", 0.2234, 0.1031, 0.9575], ["O", 0.7262, 0.8389, 0.9111], ["Al", 0.6817, 0.3994, 0.7469], ["Al", 0.8885, 0.6585, 0.8174], ["O", 0.5777, 0.7397, 0.5205], ["O", 0.532, 0.6611, 0.8047], ["O", 0.7563, 0.8729, 0.6764], ["Al", 0.609, 0.077, 0.5572], ["O", 0.7967, 0.0321, 0.7372], ["O", 0.0049, 0.4364, 0.5422], ["Al", 0.0306, 0.6109, 0.6731], ["Al", 0.6399, 0.9259, 0.8814], ["Al", 0.0506, 0.3609, 0.9054], ["Al", 0.513, 0.5169, 0.5982], ["O", 0.5188, 0.167, 0.5404], ["O", 0.333, 0.3061, 0.5336], ["Al", 0.271, 0.03, 0.914], ["Al", 0.8409, 0.9103, 0.9315], ["O", 0.1185, 0.4841, 0.8896], ["O", 0.4248, 0.7297, 0.9496], ["Al", 0.4145, 0.8575, 0.9238], ["O", 0.0457, 0.9977, 0.7669], ["O", 0.3952, 0.3313, 0.8844], ["Al", 0.1257, 0.6138, 0.913], ["O", 0.8361, 0.2408, 0.8387], ["Al", 0.5272, 0.1954, 0.7167], ["O", 0.0956, 0.001, 0.5769], ["O", 0.9318, 0.2265, 0.5543], ["O", 0.1738, 0.9453, 0.7035], ["O", 0.4195, 0.4856, 0.951], ["Al", 0.873, 0.6192, 0.6063], ["O", 0.6039, 0.962, 0.5273], ["O", 0.7017, 0.4414, 0.9409], ["O", 0.0081, 0.8156, 0.5503], ["Al", 0.647, 0.5372, 0.6874], ["O", 0.7829, 0.582, 0.5707], ["O", 0.8612, 0.9956, 0.8048], ["O", 0.579, 0.0409, 0.61], ["Al", 0.3451, 0.6208, 0.6999], ["O", 0.8516, 0.7931, 0.9657], ["O", 0.167, 0.7264, 0.5808], ["O", 0.9375, 0.1347, 0.6193], ["O", 0.599, 0.26, 0.6308], ["Al", 0.7223, 0.1004, 0.9231], ["Al", 0.6686, 0.3807, 0.6191], ["O", 0.7449, 0.4406, 0.697], ["O", 0.2413, 0.9606, 0.8137], ["O", 0.3091, 0.1625, 0.8335], ["Al", 0.2805, 0.2789, 0.8624], ["O", 0.9561, 0.4058, 0.7136], ["Al", 0.4972, 0.6072, 0.7568], ["O", 0.47, 0.235, 0.9552], ["O", 0.5126, 0.2145, 0.8368], ["O", 0.9799, 0.084, 0.7035], ["O", 0.9376, 0.1998, 0.772], ["Al", 0.5954, 0.7362, 0.6374], ["O", 0.5846, 0.4677, 0.6477], ["O", 0.4541, 0.9883, 0.8184], ["O", 0.1606, 0.0488, 0.8803], ["O", 0.4284, 0.9115, 0.5841], ["O", 0.3049, 0.7786, 0.8242], ["O", 0.7354, 0.1382, 0.5552], ["Al", 0.3175, 0.3525, 0.7011], ["Al", 0.8913, 0.2989, 0.739], ["O", 0.0214, 0.3457, 0.8514], ["O", 0.5294, 0.6465, 0.6095], ["O", 0.6204, 0.2746, 0.7413], ["Al", 0.0276, 0.9955, 0.8782], ["O", 0.0997, 0.6252, 0.5057], ["O", 0.2419, 0.333, 0.6557], ["O", 0.4335, 0.5301, 0.5477], ["O", 0.8463, 0.3559, 0.9921], ["Al", 0.8841, 0.5313, 0.891], ["O", 0.1768, 0.1809, 0.7368], ["O", 0.8051, 0.3756, 0.6166], ["Al", 0.2433, 0.2128, 0.6296], ["O", 0.5866, 0.1036, 0.988], ["Al", 0.5037, 0.5701, 0.849], ["O", 0.9634, 0.1048, 0.8567], ["O", 0.362, 0.5706, 0.7552], ["Al", 0.5088, 0.3565, 0.847], ["Al", 0.8864, 0.1338, 0.6692], ["O", 0.9048, 0.5478, 0.6528], ["O", 0.5959, 0.5146, 0.7386], ["O", 0.9213, 0.4154, 0.9183], ["O", 0.7881, 0.6096, 0.9165], ["Al", 0.9967, 0.6915, 0.7513], ["O", 0.2309, 0.8798, 0.5348], ["Al", 0.8064, 0.3474, 0.9399], ["O", 0.4158, 0.4122, 0.6081], ["O", 0.7631, 0.227, 0.9244], ["Al", 0.0215, 0.2281, 0.597], ["Al", 0.1943, 0.085, 0.8282], ["O", 0.3776, 0.2069, 0.6098], ["O", 0.436, 0.2758, 0.6886], ["O", 0.3838, 0.9548, 0.6703], ["O", 0.9991, 0.603, 0.585], ["O", 0.1064, 0.7336, 0.6674], ["Al", 0.0628, 0.6866, 0.5504], ["Al", 0.643, 0.1295, 0.6425], ["O", 0.1786, 0.7074, 0.8767], ["O", 0.2167, 0.5495, 0.8154], ["Al", 0.8088, 0.7394, 0.6803], ["Al", 0.2127, 0.7319, 0.6308], ["Al", 0.3514, 0.9427, 0.5435], ["Al", 0.3396, 0.4287, 0.5603], ["O", 0.4028, 0.9703, 0.9596], ["Al", 0.7433, 0.7237, 0.9407], ["O", 0.6602, 0.8262, 0.6011], ["O", 0.4197, 0.8916, 0.7522], ["O", 0.5006, 0.1287, 0.7622], ["O", 0.9685, 0.9365, 0.9185], ["O", 0.842, 0.9579, 0.5885], ["Al", 0.7122, 0.4937, 0.5419], ["O", 0.7624, 0.0733, 0.6574], ["Al", 0.1639, 0.8076, 0.7093], ["Al", 0.1686, 0.0936, 0.553], ["Al", 0.1383, 0.8711, 0.5755], ["O", 0.3827, 0.611, 0.8743], ["Al", 0.1227, 0.443, 0.834], ["Al", 0.6779, 0.5245, 0.8952], ["O", 0.8523, 0.2598, 0.6884], ["O", 0.9465, 0.5766, 0.7786], ["Al", 0.6463, 0.7279, 0.831], ["O", 0.0564, 0.2852, 0.9559], ["O", 0.0865, 0.3963, 0.7797], ["O", 0.1176, 0.1912, 0.8127], ["Al", 0.9834, 0.2244, 0.8275], ["Al", 0.7279, 0.9712, 0.7882], ["O", 0.6155, 0.4364, 0.5738], ["O", 0.8044, 0.3735, 0.7722], ["O", 0.0722, 0.8873, 0.8448], ["Al", 0.2498, 0.49, 0.6403], ["O", 0.768, 0.0207, 0.881], ["Al", 0.0734, 0.4764, 0.5925], ["O", 0.4421, 0.4583, 0.8159], ["Al", 0.2737, 0.652, 0.8433], ["Al", 0.7722, 0.3583, 0.8266], ["O", 0.218, 0.8736, 0.6244], ["O", 0.2985, 0.6297, 0.644], ["Al", 0.8676, 0.4086, 0.6679], ["Al", 0.8961, 0.3622, 0.5662], ["O", 0.475, 0.6844, 0.7106], ["Al", 0.4811, 0.9439, 0.6302], ["O", 0.7561, 0.6694, 0.8124], ["O", 0.3341, 0.4833, 0.6857], ["Al", 0.4238, 0.8276, 0.7018], ["O", 0.5864, 0.0909, 0.6894], ["Al", 0.0331, 0.8745, 0.7924], ["Al", 0.604, 0.2067, 0.7943], ["Al", 0.9211, 0.0614, 0.7577], ["O", 0.2109, 0.1031, 0.6563], ["O", 0.516, 0.867, 0.8904], ["O", 0.5296, 0.8395, 0.6629], ["O", 0.7796, 0.8204, 0.5289], ["O", 0.0794, 0.5888, 0.7235], ["O", 0.2888, 0.3577, 0.7526], ["O", 0.0265, 0.6459, 0.9468], ["Al", 0.2039, 0.8445, 0.8583], ["O", 0.7922, 0.3834, 0.5303], ["O", 0.0008, 0.3601, 0.611], ["Al", 0.6449, 0.8366, 0.5469], ["O", 0.6482, 0.6672, 0.975], ["Al", 0.8939, 0.8912, 0.5439], ["Al", 0.1127, 0.0661, 0.7214], ["O", 0.92, 0.0182, 0.5237], ["O", 0.2411, 0.5945, 0.9448], ["Al", 0.8213, 0.0982, 0.8413], ["O", 0.1036, 0.7875, 0.7563]]}, "definitions": "The barrier for holes is the channel's valence edge less the insulator's, and that for electrons is the insulator's conduction edge less the channel's. By our own rule, the glass's valence edge passes over one filled level for every 20 anions, which in oxides usually puts it 0.2 to 0.7 eV under the highest, and with nitrogen can put it further. Its conduction edge passes over up to as many empty levels that are spread over fewer than ten atoms.", "notes_on_the_results": {"caveats": ["The channel has next to no gap in this calculation, and any that the real one has would lower the barrier for electrons."]}, "run_times": ["r²SCAN and HSE06 on the channel's crystal in our DFT code (8 atoms): 296 s on 16 vCPUs (Intel Xeon).", "melt, quench and vibrations of the glass with PET-MAD, 6 runs (125 atoms): 1,840 to 2,189 s each on 4 vCPUs (Intel Xeon).", "r²SCAN relaxation of the glass in our DFT code, 6 runs (125 atoms): 111 to 282 s each on 16 vCPUs (AMD EPYC, Intel Xeon).", "levels of the glass in our DFT code, once with HSE06 and twice with dielectric-dependent PBE0, 6 runs (125 atoms): 141 to 354 s each on 16 vCPUs (AMD EPYC, Intel Xeon).", "melt and quench of the insulator on the channel with PET-MAD, 10 runs (300 atoms): 671 to 3,000 s each on 16 vCPUs (AMD EPYC, Intel Xeon).", "r²SCAN relaxation of the stack in our DFT code, 10 runs (300 atoms): 267 to 737 s each on 16 vCPUs (AMD EPYC, Intel Xeon)."]}